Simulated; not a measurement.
{"formula": "KYP4O12", "space_group": "C2/c", "property": "relaxed structure and formation energy", "method": {"name": "r²SCAN", "program": "dft", "known_error": "On oxides and halides in our tests, it missed measured formation enthalpies by 0.07 eV per atom and volumes by 1% on average. Its competing phases and elements may have used any of our builds. Put on one zero, their energies agreed within 0.13 meV per atom in nine of ten, but about one magnetic run in fifty ended in another state."}, "notes": ["A learned potential took the relaxation's first steps, and DFT finished it. No distortion of lower symmetry was looked for, except any that an order of spins or orbitals brings, so the crystal may be unstable against one.", "The hull is built from a list of measured and predicted phases of these elements, in the same method. Most of those were relaxed by a learned potential and then loosely by DFT, which in a few left the potential's cell as it was.", "In our tests the cohesive energies of 22 transition metals missed by 0.4 eV per atom on average, and a compound carries its elements' errors in proportion.", "A label such as P1 counts that element's sites, in the structure's order.", "The formation energy is relative to bcc K, hcp Y (ferromagnetic in r²SCAN, unlike the real metal; the moments lower that metal by about 40 meV per Y atom), black P (measured enthalpies usually start from red P or else from white P, which lies higher) and O₂ molecules.", "The gap in r²SCAN is typically 20 to 30% too narrow, by our tests."], "values": {"formation_energy_eV_per_atom": -2.662, "energy_above_hull_meV_per_atom": 0, "cohesive_energy_eV_per_atom": 5.58, "band_gap_eV": 6.31, "gap_is_direct": true, "least_direct_gap_eV": 6.31, "density_g_per_cm3": 3.14, "volume_Å3_per_atom": 13.04, "magnetic_order": "none", "dimensions_of_bonding": 3, "is_polar": false, "nearest_neighbours_Å": {"P–O": 1.48, "Y–O": 2.33, "K–O": 2.73}, "neighbours": {"K": "10 O (6 at 2.73 to 2.92 and 4 at 3.35 to 3.37 Å) [2 more O at 3.60 Å]", "Y": "8 O at 2.33 to 2.40 Å [YO₈ triangular dodecahedron]", "P1 and P2": "4 O at 1.48 to 1.61 Å", "O1 and O6": "1 P at 1.48 to 1.49 Å, 1 Y at 2.33 to 2.38 Å and 1 K at 3.35 to 3.37 Å", "O2": "2 P at 1.59 and 1.61 Å (134° apart)", "O3": "2 P at 1.60 and 1.61 Å (137° apart) and 1 K at 2.91 Å", "O4 and O5": "1 P at 1.49 Å, 1 Y at 2.35 to 2.40 Å and 1 K at 2.73 to 2.92 Å"}, "shortest_distances_of_other_pairs_Å": {"K–P": 3.29, "K–Y": 3.73}, "lowest_mixture_of_other_formulas": [{"formula": "YP3O9", "space_group": "P2_1/m", "share_of_atoms": 0.722, "formation_energy_eV_per_atom": -2.734, "structure_is_from": "the Materials Project"}, {"formula": "KPO3", "space_group": "P2_1/c", "share_of_atoms": 0.278, "formation_energy_eV_per_atom": -2.45, "structure_is_from": "the Materials Project"}], "energy_above_that_mixture_meV_per_atom": -7}, "measured": ["Measured at an unlisted temperature: a = 7.807 Å, b = 12.322 Å, c = 10.408 Å and β = 111.17° (Hamady et al., Acta Crystallographica C, 1995; COD 2003995). The relaxed volume is 0.6% larger. In the measured cell, the relaxed fractional coordinates put every atom within 0.02 Å of its measured place.", "Measured: volume 12.97 Å³/atom (293 K, diffraction)."], "structure": {"cell": {"a": 7.815, "b": 12.323, "c": 10.442, "beta": 111.01}, "sites": [["K", "4e", 0, 0.1838, 0.25], ["Y", "4e", 0, 0.8807, 0.25], ["P", "8f", 0.0426, 0.3283, 0.9977], ["P", "8f", 0.2192, 0.4767, 0.4397], ["O", "8f", 0.057, 0.242, 0.6008], ["O", "8f", 0.0681, 0.4288, 0.9109], ["O", "8f", 0.098, 0.3708, 0.4322], ["O", "8f", 0.1459, 0.011, 0.4177], ["O", "8f", 0.2129, 0.2998, 0.1144], ["O", "8f", 0.2196, 0.0282, 0.6786]], "relaxed_in": "r²SCAN", "before_relaxation": {"source": "a measured one from the Crystallography Open Database", "space_group": "C2/c", "cell": {"a": 7.807, "b": 12.322, "c": 10.408, "beta": 111.17}, "sites": [["K", "4e", 0, 0.1842, 0.25], ["Y", "4e", 0, 0.8806, 0.25], ["P", "8f", 0.0421, 0.3291, 0.9967], ["P", "8f", 0.219, 0.4766, 0.4402], ["O", "8f", 0.056, 0.2428, 0.602], ["O", "8f", 0.0683, 0.4291, 0.9103], ["O", "8f", 0.0983, 0.3712, 0.4337], ["O", "8f", 0.1462, 0.0106, 0.4173], ["O", "8f", 0.212, 0.3008, 0.1137], ["O", "8f", 0.2198, 0.0291, 0.6775]]}}, "notes_on_the_results": {"notes": ["Through its 8 O, Y shares corners with 8 P. Through its 4 O, each P shares corners with 2 Y and 2 P (P–O–P 134 to 137°). That count leaves out K.", "Another structure of this formula, a measured one (COD 2218321) in space group P2_1, lies 1 meV per atom above the crystal, which counts as a tie, and has nearly the same volume.", "The relaxed crystal is itself among the listed phases, one from the Materials Project, and the Materials Project or the COD lists a sample in its space group.", "No moments survive from a start with parallel spins.", "The band gap is direct, at Γ."]}, "run_times": {"relaxation_and_ground_state": ["The learned potential PET-MAD, first guess at the structure, which DFT may not use (36 atoms): 13 s on 4 vCPUs (Intel Xeon).", "r²SCAN single point, 2 runs (36 atoms): 11 s (24 k-points, spin-polarised) and 12 s (100 k-points) on 16 vCPUs (AMD EPYC).", "r²SCAN relaxation (36 atoms, 24 k-points, 6 steps): 16 s on 16 vCPUs (AMD EPYC).", "r²SCAN single point with band energies, 2 runs (36 atoms, 24 k-points): 13 s (bands at 27 k-points) and 19 s (bands at 76 k-points) on 16 vCPUs (AMD EPYC).", "Together these used 20 vCPU-minutes."]}}